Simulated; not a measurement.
{"formula": "Ti2Ir5Ge", "space_group": "Pbam", "property": "electric field gradients and quadrupole couplings", "method": {"name": "r²SCAN", "program": "dft", "known_error": "These runs use's own PAW data, which differ from the ground state's."}, "notes": ["The gradients are for atoms at rest. Vzz is the tensor's principal value of largest size. A coupling is the size of eQVzz/h, for the isotope's tabulated quadrupole moment Q (Stone, IAEA, INDC(NDS)-0833, 2021). A site's number counts its element's sites in the structure's order.", "Spin–orbit coupling is left out, which can move the gradients at and beside Ir. In our tests it moved some heavy elements' by next to nothing, and Bi's in Bi₂Se₃ by over half."], "caution": "Some of these results are doubtful; see the notes after them.", "structure": {"cell": {"a": 5.427, "b": 10.73, "c": 3.932}, "sites": [["Ti", "4g", 0.1888, 0.1393, 0], ["Ir", "2b", 0, 0, 0.5], ["Ir", "4g", 0.1988, 0.3872, 0], ["Ir", "4h", 0.0527, 0.7496, 0.5], ["Ge", "2d", 0, 0.5, 0.5]], "relaxed_in": "r²SCAN", "starting_structure": "a calculated one from the Alexandria database"}, "values": {"sites": {"Ti": {"Vzz_1e21_V_per_m2": -1.48, "asymmetry": 0.23, "isotope": "49Ti", "quadrupole_coupling_size_MHz": 8.82, "highest_NQR_line_MHz": 1.88}, "Ir1": {"Vzz_1e21_V_per_m2": 12.4, "asymmetry": 0.12, "Vzz_axis": "at 53° to its shortest bond (to Ti)", "isotope": "191Ir", "quadrupole_coupling_size_MHz": 245, "highest_NQR_line_MHz": 123}, "Ir2": {"Vzz_1e21_V_per_m2": 14.0, "asymmetry": 0.37, "Vzz_axis": "at 50° to its shortest bond (to Ge)", "isotope": "191Ir", "quadrupole_coupling_size_MHz": 277, "highest_NQR_line_MHz": 141}, "Ir3": {"Vzz_1e21_V_per_m2": -7.61, "asymmetry": 0.29, "Vzz_axis": "towards a neighbouring Ir", "isotope": "191Ir", "quadrupole_coupling_size_MHz": 150, "highest_NQR_line_MHz": 76.2}, "Ge": {"Vzz_1e21_V_per_m2": 6.28, "asymmetry": 0.91, "isotope": "73Ge", "quadrupole_coupling_size_MHz": 29.8, "highest_NQR_line_MHz": 4.61}}}, "ground_state": {"method": "r²SCAN", "program": "dft", "energy_above_hull_meV_per_atom": 0, "magnetic_order": "none"}, "notes_on_the_results": {"notes": ["By Löwdin's projections in the DFT code, Ir1's d orbitals hold 8.03 electrons, and dxy + dx²−y² − (dxz + dyz)/2 − dz² is −0.15, with z along the axis of Vzz; Ir2's d orbitals hold 8.03 electrons, and dxy + dx²−y² − (dxz + dyz)/2 − dz² is −0.03, with z along the axis of Vzz; Ir3's d orbitals hold 7.98 electrons, and dxy + dx²−y² − (dxz + dyz)/2 − dz² is +0.02, with z along the axis of Vzz. These counts move charge from anions to cations, so they compare only between sites with like neighbours, and to about 0.03 electron. A positive imbalance makes Vzz more positive, but uneven p orbitals, which aren't counted, often outweigh it.", "The gradient at Ir1, Ir2 and Ir3 is less sure than the known error says.", "At Ti and Ge, a coarser mesh of k-points may change the gradient by up to a quarter, or by 0.04 × 10²¹ V/m² where it is small.", "Where the asymmetry is near 1, Vzz's sign and axis say little."]}, "run_times": {"this_property": ["r²SCAN single point with electric field gradients (16 atoms, 800 k-points): 1.8 min on 4 vCPUs (Intel Xeon).", "r²SCAN single point with electric field gradients on a coarser k-mesh as a check (16 atoms, 420 k-points): 2.4 min on 4 vCPUs (Intel Xeon).", "r²SCAN single point (16 atoms, 420 k-points): 23 s on 16 vCPUs (AMD EPYC).", "Together these used 23 vCPU-minutes."]}}